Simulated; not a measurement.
{"formula": "K2S2O6", "space_group": "P321", "property": "band gap under pressure", "method": {"name": "r²SCAN, from cells of slightly less and more volume with the shape and atoms relaxed, at 0 K", "program": "dft", "known_error": "In our tests of r²SCAN on nine mostly stiff crystals without moments, the gap's dE/d ln V was on average 1.0 eV from the measured one and its dE/dP 7 meV per GPa, though a soft crystal's error per GPa can be many times that."}, "notes": ["The remaining notes are on the crystal's structure and ground state.", "The gap in r²SCAN is typically 20 to 30% too narrow, by our tests."], "values": {"gap_slope_with_pressure_meV_per_GPa": 134, "gap_slope_with_log_volume_eV": -2.04, "least_direct_gap_slope_with_log_volume_eV": -2.04, "hydrostatic_bulk_modulus_GPa": 15.3}, "structure": {"cell": {"a": 9.767, "c": 6.305}, "sites": [["K", "3e", 0.2902, 0, 0], ["K", "3f", 0.616, 0, 0.5], ["S", "2c", 0, 0, 0.3261], ["S", "2d", "1/3", "2/3", 0.2378], ["S", "2d", "1/3", "2/3", 0.8942], ["O", "6g", 0.0257, 0.8702, 0.7345], ["O", "6g", 0.1672, 0.6005, 0.8382], ["O", "6g", 0.2073, 0.5088, 0.2984]], "relaxed_in": "r²SCAN", "starting_structure": "a measured one from the Crystallography Open Database"}, "ground_state": {"method": "r²SCAN", "program": "dft", "energy_above_hull_meV_per_atom": 27, "band_gap_eV": 6.0, "magnetic_order": "none"}, "notes_on_the_results": {"notes": ["With 2% less and more volume (steps of 0.02 in ln V), and the shape and atoms relaxed, the pressure changes by +0.33 and −0.29 GPa, which is a bulk modulus of 15.3 GPa. Each 1% of volume changes a by 0.34% and c by 0.33%.", "The r²SCAN gap changes by +40 meV when squeezed and by −41 meV when stretched, so dE/d ln V is −2.04 eV and dE/dP is 133.8 meV per GPa.", "The gap stays direct, so the least direct gap has nearly the same slope."]}, "run_times": {"this_property": ["r²SCAN relaxation in a fixed cell, 7 runs (30 atoms, 72 k-points): from 15 s (1 step) to 48 s (7 steps) on 16 vCPUs (AMD EPYC), summing to 4.4 min.", "r²SCAN single point with band energies, 3 runs (30 atoms, 36 k-points, bands at 21 k-points): 19 to 22 s each on 16 vCPUs (AMD EPYC), summing to 61 s.", "Together these used 86 vCPU-minutes."]}}